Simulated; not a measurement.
{"property": "hyperfine couplings of a paramagnetic defect, as ESR and ENDOR would see them", "host": "rutile TiO₂", "formula": "TiO2", "defect": "Ga on a site of Ti", "symbol": "Ga_Ti", "charge": 1, "spin_S": "1", "method": "Every coupling is calculated by DFT, and not measured, in the plane-wave PAW program VASP 6.6.1 (a patched build), with the tensors as in Szász, Hornos, Marsman and Gali (Phys. Rev. B 88, 075202). Each is under its method's name: the screened hybrid HSE06; DD-PBE0, an unscreened hybrid with a share of 1/ε∞ = 0.143 of exact exchange (with ε∞ from r²SCAN in our DFT code); the meta-GGA r²SCAN; or the GGA PBEsol. With less exact exchange a trapped carrier tends to spread further. The cell has 144 sites, on r²SCAN's lattice from our DFT code, with the Γ point alone, a cutoff of 405 eV and the PAW files Ga_d_GW, O and Ti_sv. The starting structure and the spin came from an earlier search over sites, shapes and spins, in r²SCAN and HSE06 in our DFT code. HSE06 relaxed it at that spin, aiming at forces under 0.05 eV/Å. Each method was then made self-consistent at that one structure and spin, from HSE06's orbitals. The contact term includes VASP's perturbative term for the core's polarisation at O and Ti, which VASP finds with a GGA's potential in every method. It leaves out the frozen core's polarisation at Ga. No zero-field splitting is given, since this method can't give one for spins on heavier atoms or on separate anions. The calculation is scalar-relativistic, with no spin–orbit coupling, and so has no g shift and no orbital term. It has no vibrations either. Nuclear spins, moments and abundances are from EasySpin's table, after Stone (IAEA INDC(NDS)-0658 and 0650).", "lab_check": "For nuclei other than transition-metal guests' own, the method passed its check against 73 measured couplings of 45 centres: HSE06's median error in a coupling's size was 7%, with 65 within 30%. DD-PBE0's was 7%, r²SCAN's 10% and PBEsol's 19%. HSE06's median error in 16 measured quadrupole couplings' sizes was 8%, and 58 of 71 centres had the point group of their source's model. Signs weren't checked, and many of the measured values were read from abstracts or from others' tables. Another 8 measured centres have no finished calculation.", "known_error": "In tests in HSE06 on a few centres, the largest coupling of the atom with the most spin changed by up to 7% in a cell twice as large (5 centres, in SiC, AlN, Si₃N₄ and HfO₂), by up to 3% with a higher cutoff and finer grids (9 centres), and by under 1% when relaxed further (10). In the first two of those tests, weaker couplings changed by up to 11% and 6%. All of those were at the Γ point. For five more centres in smaller cells of InGaZnO₄, In₂O₃ and ZnO, three of them at a mean-value point, the higher cutoff and finer grids changed none by over 4%. In narrower gaps the spin reaches further, and the errors are larger: for Se⁺ in Si, in PBEsol, 512 sites on a mesh changed the nearest Si's coupling by about 20%, and a weaker one by over a factor of two. Each PAW file was tested on a few small radicals or free ions, against all-electron X2C in PySCF in the same functional, with the coupling's operator by our own code. Each isotope below has VASP's error in a for the worst test with s-like spin, and for the worst with pure p or d spin, whose a comes from polarisation alone, where there was such a test. Those errors are percentages of the all-electron HSE06 value, and a positive one lies on the side away from zero. With p or d spin, much of r²SCAN's and PBEsol's difference from HSE06 in a is this error in the core's treatment, so b and the atoms' spins compare the functionals more fairly. The field gradients weren't tested in that way. Quadrupole couplings of B, Zn, Ga, Ge and In may be somewhat off. Searching 61 defects again, with three times the random moves, found a lower state at 7 of their 183 stable charges (4%).", "definitions": "Couplings are for H = S·A·I, with the state's whole spin S, and include the sign of the isotope's magnetic moment. The isotropic part a is the contact term. The axial part b is half of the dipolar principal value of largest size, so an axial tensor has a + 2b along its axis and a − b across it. At g = 2, 28.0 MHz splits a line by 1 mT. Vzz is the electric field gradient's principal value of largest size, and η is |Vxx − Vyy|/|Vzz|. In the methods other than HSE06, b and Vzz are from the principal values whose axes lie nearest to HSE06's. An atom's spin is the net spin, in electrons, of all the space that is nearer to it than to any other atom, so a vacancy's is shared among its neighbours. The parts by angular momentum are those within its PAW sphere, which misses much of a diffuse orbital and can take in some of a neighbour's. Places are in Å from the defect's middle. They and the axes are in the Cartesian frame of the primitive cell below. A small v is a vacancy.", "structure_in_HSE06": {"in_words": "One Ga lies on a 6-fold site of Ti, with 6 O at 1.93 to 2.02 Å.", "atoms_as_element_x_y_z_spin": ["Ga 0.00 0.00 0.00 -0.01", "O -0.91 0.90 -1.45 0.00", "O 0.90 -0.92 -1.45 0.00", "O 1.39 1.39 0.10 0.03", "O -1.39 -1.39 0.09 0.03", "O 0.91 -0.92 1.56 0.88", "O -0.91 0.91 1.56 0.88"]}, "spin_on_all_atoms_by_element": {"HSE06": {"Ga": -0.01, "O": 2.12, "Ti": -0.1}, "DD-PBE0": {"Ga": -0.01, "O": 2.13, "Ti": -0.12}, "r²SCAN": {"Ga": -0.01, "O": 2.15, "Ti": -0.14}, "PBEsol": {"Ga": -0.01, "O": 2.17, "Ti": -0.16}}, "isotopes": {"⁶⁹Ga": {"I": "3/2", "γ/2π_MHz/T": 10.248, "Q_barn": 0.171, "natural_abundance_percent": 60.108, "tests_on_radicals": {"with s-like spin": {"all_electron_a_in_HSE06_MHz": 1783, "VASP's_error_percent": {"HSE06": -1, "r²SCAN": -3, "PBEsol": 0}}, "with pure p spin": {"all_electron_a_in_HSE06_MHz": -310, "VASP's_error_percent": {"HSE06": 22, "r²SCAN": 31, "PBEsol": 5}}, "VASP's_error_in_b_in_HSE06_percent": -2}}, "¹⁷O": {"I": "5/2", "γ/2π_MHz/T": -5.774, "Q_barn": -0.0256, "natural_abundance_percent": 0.038, "tests_on_radicals": {"with s-like spin": {"all_electron_a_in_HSE06_MHz": -275, "VASP's_error_percent": {"HSE06": 3, "r²SCAN": 15, "PBEsol": 6}}, "with pure p spin": {"all_electron_a_in_HSE06_MHz": -58.8, "VASP's_error_percent": {"HSE06": 5, "r²SCAN": 69, "PBEsol": 19}}, "VASP's_error_in_b_in_HSE06_percent": 2}}, "⁴⁷Ti": {"I": "5/2", "γ/2π_MHz/T": -2.404, "Q_barn": 0.302, "natural_abundance_percent": 7.44, "tests_on_radicals": {"with pure d spin": {"all_electron_a_in_HSE06_MHz": 54.8, "VASP's_error_percent": {"HSE06": 21, "r²SCAN": -7}}, "with s-like spin": {"all_electron_a_in_HSE06_MHz": -40.1, "VASP's_error_percent": {"HSE06": -18, "r²SCAN": 28, "PBEsol": -20}}, "VASP's_error_in_b_in_HSE06_percent": 6}}}, "about_the_shells": "No symmetry was imposed on the runs. The approximate point group has those of the crystal's operations that keep the nearby atoms within 0.07 Å (0.2 Å in a flexible network, if its bonds match), and the main spins and their couplings within 15%, in HSE06 or on a mesh if one was run. Spins and tensors are averaged over it, since the supercell and its k-point often have less symmetry than the defect. Where they split like nuclei by more than that, the group found is too low. A shell is the nuclei of one element that lie about as far from the defect's middle and whose principal values match within about 5% of the largest, by symmetry or by chance. Its values are their mean, and its place, neighbours and axis are those of one of them. Only the defect's own atoms, those with the most spin and the most strongly coupled are given, and none that lies nearly as close to the defect's image in the next cell. The values are for one frozen structure, whose spin can be gathered on fewer atoms than ESR finds. A real centre that hops or tunnels between like distortions shows their average, and one on another of the host's sites may differ.", "approximate_point_group": "Cs", "shells": [{"nucleus": "⁶⁹Ga", "count": 1, "role": "the defect's own", "place_Å": "0.00 0.00 0.00", "from_the_nearest_atom_with_the_most_spin_Å": 2.02, "neighbours": "6 O at 1.93 to 2.02 Å", "spin_on_each_atom": {"HSE06": -0.013, "DD-PBE0": -0.011, "r²SCAN": -0.013, "PBEsol": -0.009}, "spin_in_its_sphere_in_HSE06": {"s": -0.007, "p": -0.012, "d": -0.001}, "isotropic_a_MHz": {"HSE06": -59.2, "DD-PBE0": -57.9, "r²SCAN": -59.8, "PBEsol": -56.5}, "axial_b_MHz": {"HSE06": -0.27, "DD-PBE0": -0.27, "r²SCAN": -0.34, "PBEsol": -0.41}, "principal_values_in_HSE06_MHz": [-59.7, -59.1, -58.7], "quadrupole_coupling_eQVzz/h_MHz": {"HSE06": 6.1, "DD-PBE0": 5.51, "r²SCAN": 5.23, "PBEsol": 3.84}, "η_in_HSE06": 0.31}, {"nucleus": "¹⁷O", "count": 2, "role": "the one with the most spin in HSE06", "place_Å": "-0.91 0.91 1.56", "neighbours": "1 Ga at 2.02 Å and 2 Ti at 2.12 to 2.13 Å", "spin_on_each_atom": {"HSE06": 0.878, "DD-PBE0": 0.812, "r²SCAN": 0.791, "PBEsol": 0.6}, "spin_in_its_sphere_in_HSE06": {"s": 0.013, "p": 0.704}, "isotropic_a_MHz": {"HSE06": -25.4, "DD-PBE0": -19.9, "r²SCAN": -47.8, "PBEsol": -11.1}, "core's_part_of_a_in_HSE06_MHz": 56.0, "axial_b_MHz": {"HSE06": -65.2, "DD-PBE0": -60.8, "r²SCAN": -59.4, "PBEsol": -43.8}, "principal_values_in_HSE06_MHz": [-156, 40.0, 39.7], "axis_of_b_in_HSE06": "0.71 0.71 0.00", "quadrupole_coupling_eQVzz/h_MHz": {"HSE06": -13.8, "DD-PBE0": -12.5, "r²SCAN": -12.0, "PBEsol": -7.73}, "η_in_HSE06": 0.13}, {"nucleus": "¹⁷O", "count": 2, "place_Å": "-1.36 -1.36 2.97", "from_the_nearest_atom_with_the_most_spin_Å": 2.71, "neighbours": "3 Ti at 1.92 to 2.09 Å", "spin_on_each_atom": {"HSE06": 0.062, "DD-PBE0": 0.076, "r²SCAN": 0.079, "PBEsol": 0.087}, "spin_in_its_sphere_in_HSE06": {"s": 0.002, "p": 0.056}, "isotropic_a_MHz": {"HSE06": -6.77, "DD-PBE0": -5.98, "r²SCAN": -8.37, "PBEsol": -5.14}, "core's_part_of_a_in_HSE06_MHz": 4.62, "axial_b_MHz": {"HSE06": 2.9, "DD-PBE0": 3.42, "r²SCAN": 3.54, "PBEsol": 3.63}, "principal_values_in_HSE06_MHz": [-10.3, -9.08, -0.98], "axis_of_b_in_HSE06": "0.48 0.48 0.74", "quadrupole_coupling_eQVzz/h_MHz": {"HSE06": -1.81, "DD-PBE0": -1.68, "r²SCAN": -1.57, "PBEsol": -1.46}, "η_in_HSE06": 0.86}, {"nucleus": "¹⁷O", "count": 4, "place_Å": "-3.18 1.40 0.09", "from_the_nearest_atom_with_the_most_spin_Å": 2.75, "neighbours": "3 Ti at 1.92 to 2.02 Å", "spin_on_each_atom": {"HSE06": 0.019, "DD-PBE0": 0.026, "r²SCAN": 0.028, "PBEsol": 0.037}, "spin_in_its_sphere_in_HSE06": {"s": 0.001, "p": 0.018}, "isotropic_a_MHz": {"HSE06": -1.68, "DD-PBE0": -1.58, "r²SCAN": -2.38, "PBEsol": -1.28}, "core's_part_of_a_in_HSE06_MHz": 1.47, "axial_b_MHz": {"HSE06": -1.87, "DD-PBE0": -2.4, "r²SCAN": -2.51, "PBEsol": -2.97}, "principal_values_in_HSE06_MHz": [-5.43, 0.22, 0.17], "axis_of_b_in_HSE06": "0.79 -0.43 0.43", "quadrupole_coupling_eQVzz/h_MHz": {"HSE06": 1.69, "DD-PBE0": 1.46, "r²SCAN": 1.35, "PBEsol": 1.1}, "η_in_HSE06": 0.75}, {"nucleus": "¹⁷O", "count": 2, "place_Å": "1.39 1.39 0.10", "from_the_nearest_atom_with_the_most_spin_Å": 2.77, "neighbours": "2 Ti at 1.89 to 1.99 Å and 1 Ga at 1.97 Å", "spin_on_each_atom": {"HSE06": 0.03, "DD-PBE0": 0.037, "r²SCAN": 0.039, "PBEsol": 0.045}, "spin_in_its_sphere_in_HSE06": {"s": 0.001, "p": 0.027}, "isotropic_a_MHz": {"HSE06": -3.07, "DD-PBE0": -2.66, "r²SCAN": -3.86, "PBEsol": -2.44}, "core's_part_of_a_in_HSE06_MHz": 2.22, "axial_b_MHz": {"HSE06": 1.51, "DD-PBE0": 1.76, "r²SCAN": 1.87, "PBEsol": 1.92}, "principal_values_in_HSE06_MHz": [-5.32, -3.85, -0.06], "axis_of_b_in_HSE06": "0.44 0.44 0.78", "quadrupole_coupling_eQVzz/h_MHz": {"HSE06": -2.97, "DD-PBE0": -2.86, "r²SCAN": -2.72, "PBEsol": -2.6}, "η_in_HSE06": 0.63}, {"nucleus": "¹⁷O", "count": 4, "place_Å": "-3.19 1.40 3.02", "from_the_nearest_atom_with_the_most_spin_Å": 2.75, "neighbours": "3 Ti at 1.93 to 2.00 Å", "spin_on_each_atom": {"HSE06": 0.018, "DD-PBE0": 0.024, "r²SCAN": 0.026, "PBEsol": 0.035}, "spin_in_its_sphere_in_HSE06": {"s": 0.001, "p": 0.017}, "isotropic_a_MHz": {"HSE06": -1.57, "DD-PBE0": -1.43, "r²SCAN": -2.18, "PBEsol": -1.16}, "core's_part_of_a_in_HSE06_MHz": 1.37, "axial_b_MHz": {"HSE06": -1.77, "DD-PBE0": -2.25, "r²SCAN": -2.37, "PBEsol": -2.8}, "principal_values_in_HSE06_MHz": [-5.11, 0.23, 0.18], "axis_of_b_in_HSE06": "0.80 -0.41 -0.44", "quadrupole_coupling_eQVzz/h_MHz": {"HSE06": 1.56, "DD-PBE0": 1.3, "r²SCAN": 1.2, "PBEsol": 0.9}, "η_in_HSE06": 0.8}, {"nucleus": "⁴⁷Ti", "count": 1, "place_Å": "-0.01 -0.01 3.25", "from_the_nearest_atom_with_the_most_spin_Å": 2.12, "neighbours": "6 O at 1.83 to 2.13 Å", "spin_on_each_atom": {"HSE06": -0.036, "DD-PBE0": -0.036, "r²SCAN": -0.039, "PBEsol": -0.032}, "spin_in_its_sphere_in_HSE06": {"s": -0.002, "p": -0.006, "d": -0.033}, "isotropic_a_MHz": {"HSE06": 3.24, "DD-PBE0": 2.85, "r²SCAN": 4.32, "PBEsol": 2.25}, "core's_part_of_a_in_HSE06_MHz": -0.89, "axial_b_MHz": {"HSE06": -0.07, "DD-PBE0": -0.07, "r²SCAN": -0.06, "PBEsol": -0.05}, "principal_values_in_HSE06_MHz": [3.34, 3.29, 3.1], "axis_of_b_in_HSE06": "-0.01 -0.01 1.00", "quadrupole_coupling_eQVzz/h_MHz": {"HSE06": 17.4, "DD-PBE0": 15.9, "r²SCAN": 15.7, "PBEsol": 11.9}, "η_in_HSE06": 0.67}, {"nucleus": "⁴⁷Ti", "count": 2, "place_Å": "-2.41 2.43 1.55", "from_the_nearest_atom_with_the_most_spin_Å": 2.13, "neighbours": "6 O at 1.84 to 2.13 Å", "spin_on_each_atom": {"HSE06": -0.021, "DD-PBE0": -0.022, "r²SCAN": -0.024, "PBEsol": -0.022}, "spin_in_its_sphere_in_HSE06": {"s": -0.001, "p": -0.003, "d": -0.019}, "isotropic_a_MHz": {"HSE06": 1.48, "DD-PBE0": 1.3, "r²SCAN": 2.02, "PBEsol": 1.08}, "core's_part_of_a_in_HSE06_MHz": -0.52, "axial_b_MHz": {"HSE06": -0.08, "DD-PBE0": -0.09, "r²SCAN": -0.11, "PBEsol": -0.08}, "principal_values_in_HSE06_MHz": [1.6, 1.51, 1.31], "axis_of_b_in_HSE06": "0.00 -0.01 1.00", "quadrupole_coupling_eQVzz/h_MHz": {"HSE06": -16.0, "DD-PBE0": -14.1, "r²SCAN": -13.8, "PBEsol": -9.09}, "η_in_HSE06": 0.17}], "agreement_between_methods": {"about": "Each is against HSE06. The overlap is 1 − Σ|s − s′|/Σ(|s| + |s′|) over all atoms, and is 1 where their spins are the same. The counts and the mean are over the shells above that have a principal value of 5 MHz or more in HSE06, and the mean is of the changes' sizes, in the principal value whose axis lies nearest to that of HSE06's largest.", "DD-PBE0": {"overlap_of_the_atoms'_spins": 0.93, "shells_with_the_same_sign_of_a": "6 of 6", "same_strongest_shell": true, "mean_change_in_the_largest_principal_value_percent": 11}, "r²SCAN": {"overlap_of_the_atoms'_spins": 0.91, "shells_with_the_same_sign_of_a": "6 of 6", "same_strongest_shell": true, "mean_change_in_the_largest_principal_value_percent": 18}, "PBEsol": {"overlap_of_the_atoms'_spins": 0.73, "shells_with_the_same_sign_of_a": "6 of 6", "same_strongest_shell": true, "mean_change_in_the_largest_principal_value_percent": 24}}, "host_crystal": {"space_group": "P4_2/mnm", "primitive_cell_Å": ["0.0000 0.0000 2.9532", "4.5962 0.0000 0.0000", "0.0000 4.5962 0.0000"], "supercell_matrix": [[3, 0, 2], [-3, 2, 0], [-3, 0, 2]], "nearest_image_Å": 12.8}, "run_times": ["a rough start in PBEsol or PBEsol+U, an HSE06 relaxation, and the couplings in HSE06 and then in the three other methods, in VASP (144 atoms): 6,533 s on 16 vCPUs (Intel Xeon)."]}